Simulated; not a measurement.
{"formula": "SrIrAs", "space_group": "P2_13", "property": "optical response and colour of a metal", "method": {"name": "r²SCAN", "program": "dft", "known_error": "In our tests on 21 metals, its reflectance near 633 nm missed the measured one by 4 percentage points in the median, but by 19 to 28 in copper, TiN and AuAl₂, and in an earlier test by 38 in VN."}, "notes": ["The spectrum is that of independent particles, without local fields or spin–orbit coupling. The free electrons' damping isn't calculated, but taken as 0.1 eV. The transitions between bands are smeared by 0.1 eV, and their lifetimes, which would smooth peaks and dips, are left out.", "A reflectance is a flat surface's at normal incidence, and the colour is that of its mirror reflection in daylight. They and ε are means over polarisations. The film is free-standing and has that mean ε, and the sunlight is AM1.5G. The sphere is far smaller than the wavelength, and a value for a range is a mean over photon energy. The dip is the lowest clear local minimum from 390 to 750 nm, and its place is only rough.", "The lowest plasmon is taken as the first energy at which ε₁ rises through zero with an ε₂ under 2, or under 5 if that zero is sharp. The strongest peak of energy loss can lie far higher. Over 8 eV ε₁ often grazes zero, so the plasmon can be many eV wide, and another zero could have counted. Its energy hasn't been tested against measurement."], "values": {"unscreened_plasma_energy_of_free_electrons_eV": 2.56, "lowest_plasmon_eV": 13.45, "interband_onset_eV": null, "reflectance_percent": {"450 nm": 51, "550 nm": 53, "633 nm": 42, "650 nm": 41}, "permittivity_at_633_nm": {"ε1": 9.3, "ε2": 14}, "dip_in_reflectance": {"wavelength_nm": 670, "reflectance_percent": 40}, "interband_ε2": {"0.5 eV": 20, "0.75 eV": 21, "1 eV": 26, "1.25 eV": 25, "1.5 eV": 15, "2 eV": 15, "3 eV": 11, "5 eV": 5.1}, "colour_CIELAB": {"L*": 76, "a*": -7, "b*": -1, "C*": 7}, "sunlight_absorbed_by_an_opaque_piece_percent": 51, "daylight_through_a_10_nm_film_percent": 24, "absorption_of_a_small_sphere_in_water_um2_per_um3": {"400 to 700 nm": 16, "700 to 1350 nm": 6.7}, "mean_interband_ε2_from_800_to_2500_nm": 22}, "structure": {"cell": {"a": 6.541}, "sites": [["Sr", "4a", 0.1254, 0.1254, 0.1254], ["Ir", "4a", 0.8365, 0.8365, 0.8365], ["As", "4a", 0.4146, 0.4146, 0.4146]], "relaxed_in": "r²SCAN", "starting_structure": "a calculated one, made by putting other elements into a structure from the Materials Project or the Crystallography Open Database and relaxing it with the learned potential PET-OMat"}, "ground_state": {"method": "r²SCAN", "program": "dft", "energy_above_hull_meV_per_atom": 0, "magnetic_order": "none"}, "notes_on_the_results": {"notes": ["The mean ε₁ first rises through zero at 0.49 eV, but with an ε₂ of 25 that is too damped to count as a plasmon. The lowest zero that is sharp, or has little loss, is the plasmon at 13.45 eV.", "Up to 8 eV, the mean ε₂ of the transitions between bands has local peaks of 27 at 1.1 eV, 22 at 2.2 eV and 6.2 at 6.7 eV. It is already over 1 at 0.3 eV, the lowest energy that is looked at, so no onset is given. A clear window, in which it stays under 1 just above the plasmon, is looked for only where the plasmon lies under 5 eV.", "Between 0.5 and 5 eV, a small sphere of it in water absorbs with its most prominent peak at 3.68 eV, where its cross-section for each volume is 59 μm² per μm³ and ε is −0.88 + 5.4i. The sphere's plasmon needs ε₁ near −3.5 and a small ε₂."]}, "run_times": {"this_property": ["r²SCAN single point with independent-particle optics (12 atoms, 250 k-points, 204 bands, k·p interpolation between the k-points): 1.9 min on 4 vCPUs (AMD EPYC)."]}}